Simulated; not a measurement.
{"formula": "K2MgPuO6", "space_group": "Fm-3m", "property": "effective masses", "method": {"name": "r²SCAN without spin–orbit coupling or phonons, as the bare bands' conductivity masses, averaged over each edge's carriers at 300 K", "program": "The DFT code and BoltzTraP2 26.3.1"}, "notes": ["The distance to the next band is the least at one k-point, among the states within 0.1 eV of the edge.", "Values are capped at 50 mₑ. A heavier mass is only rough, and the interpolation's noise can make it far too light.", "In reality an actinide's 5f bands are much changed by spin–orbit coupling and by correlation, which are left out, so the figures for any edge that is made of them are only a rough guide.", "Coordinates of k are in the reciprocal axes of the conventional cell.", "The remaining notes are on the crystal's structure and ground state.", "The ground state's two gaps alone don't show whether spin–orbit coupling has inverted the bands.", "Where empty 5f levels set the gap, that in r²SCAN can be far narrower than a hybrid functional's, and we haven't tested it against measurement.", "With spin–orbit coupling a gap in r²SCAN is usually too narrow, unless the bands are inverted, so it needn't be nearer the real one than the gap without."], "caution": "Some of these results are doubtful; see the notes after them.", "values": {"electron_mass_mₑ": "over 50", "electron_density_of_states_mass_mₑ": "over 50", "conduction_bottom_at": "Γ", "distance_to_the_next_conduction_band_eV": 1.03, "hole_mass_mₑ": 13, "hole_density_of_states_mass_mₑ": 38, "effective_density_of_valence_states_at_300_K_per_cm3": 5.9e+21, "valence_top_at": "near k = (0.71, 0.71, 0)", "distance_to_the_next_valence_band_eV": 0.0}, "structure": {"cell": {"a": 8.157}, "sites": [["K", "8c", 0.25, 0.25, 0.25], ["Mg", "4a", 0, 0, 0], ["Pu", "4b", 0.5, 0.5, 0.5], ["O", "24e", 0.2591, 0, 0]], "relaxed_in": "r²SCAN", "starting_structure": "a calculated one from the Alexandria database"}, "ground_state": {"method": "r²SCAN", "program": "dft", "energy_above_hull_meV_per_atom": 99, "magnetic_order": "none"}, "notes_on_the_results": {"notes": ["Electrons, whose edge lies at Γ: 2700 mₑ in all directions. Their density-of-states mass, with all bands and valleys, is 56 mₑ. At the edge's own wavevector, the next band lies 1.25 eV higher. Among the states within 0.1 eV of the edge, that vertical distance falls to about 1.03 eV.", "HSE06 puts the valence top at Γ, so the holes' masses may differ from these.", "With spin–orbit coupling the conduction bottom is at X, so the electrons' masses may differ from these.", "The gap of these bands, 0.50 eV, is well under HSE06's with spin–orbit coupling, 1.85, so their edges may be other states than the real ones, or have other shapes."], "on_the_method": {"known_error": "We have no test on bands as narrow as its electrons' and holes', whose masses depend strongly on the functional, and whose real carriers often hop as small polarons."}}, "run_times": {"this_property": ["r²SCAN single point with band energies, 4 runs (10 atoms, 6×6×6 k-mesh): from 7 s (bands at 1 k-point) to 14 s (bands at 123 k-points) on 4 vCPUs (Intel Xeon), summing to 40 s.", "r²SCAN single point with band energies, 2 runs (10 atoms, 6×6×6 k-mesh, bands at 320 k-points): 9 to 11 s each on 16 vCPUs (Intel Xeon).", "BoltzTraP2, band interpolation and Boltzmann transport (10 atoms, 5 bands, 185 irreducible k-points): 7 s on 4 vCPUs (AMD EPYC).", "Together these used 8.5 vCPU-minutes."]}}